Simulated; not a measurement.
{"formula": "GaAs", "crystal": "GaAs", "space_group": "F-43m", "property": "how much a point defect lowers the lattice thermal conductivity", "of": {"defect": "B on As's site", "site": "4c (0.25, 0.25, 0.25)", "charge": -2, "unpaired_electrons": 0, "guest's_distance_from_that_site_in_r²SCAN_Å": 0.01, "masses_amu": {"B": 10.8, "As": 74.9}, "1e20_per_cm3_as_percent_of_the_atoms": 0.23}, "series": ["Defects on As's site in GaAs, at a charge of −2, as scatterers of heat", "B on As's site in GaAs, at each charge, as a scatterer of heat", "B on As's site in different crystals, at a charge of −2, as a scatterer of heat"], "method": {"programs": "VASP 6.6.1 for the forces, phono3py 4.13 for three-phonon scattering and the Boltzmann equation, FourPhonon 1.3 for four-phonon scattering, and our own scripts for the sum over the three lowest branches, isotope scattering (by Tamura's formula), relaxations, force constants and T-matrix", "steps": ["The defect's spin and starting structure were taken from a separate search of ours in VASP, among several structures. By that search's energies in r²SCAN, set against HSE06's band edges, this is its stable charge for Fermi levels from 0.12 to 1.36 eV above the valence-band top, in a gap of 1.36 eV.", "It was relaxed in r²SCAN in supercells of 64 and 216 sites, and from r²SCAN's structure in HSE06 and in PBEsol in 64, each at that method's own lattice constants, in a uniform background charge. Since one k-point can distort a defect in the small supercell, r²SCAN relaxed it there with 4 symmetric ones, and the force that one alone then leaves was taken out of the other two methods' relaxations. Its distances and stretching constants are given for the large supercell in r²SCAN, and for the small one in the other two.", "In each of those, force constants were calculated for the guest and its first neighbours, and for any far-moved or spin-bearing atoms and their neighbours, by moves of ±0.02 Å, with symmetry used for equivalent atoms. HSE06 and PBEsol take the change from the small supercell to the large one from r²SCAN. Further out, to about 11 Å, the change in the force constants comes from the defect's strain and the pure crystal's third-order constants.", "Each phonon's rate of scattering is the T-matrix's, which holds to all orders for one defect in an endless crystal (after Mingo and others, 2010). It's averaged over the defect's orientations, multiplied by the concentration, and added to the phonon's other rates. A rate that is given for a frequency is a weighted mean over the phonons within about 12% of it, each scaled to it as the fourth power (or within about 20% and as the square, for the pure crystal's). So near a sharp resonance it can be far from the rate at that very frequency. Mass and bonds interfere, so their separate parts don't add up to the whole. A resonance here is a frequency at which one scattering channel's phase shift rises through an odd multiple of π/2, where that channel scatters as strongly as it can. It may be sharp or very broad, and is counted only if the shift goes on by at least 0.1π before it falls back. The shifts are found with the crystal's spectrum smoothed over about 0.2% of its highest frequency, so a resonance that needs a sharper feature of that spectrum, such as a flat band's edge, isn't counted. In 200 tests on coarser grids of frequencies and wavevectors, 96% gave the same result within 3%. In the others the lowest resonance moved by up to 60%, or was found on only one grid.", "The pure crystal was relaxed in each method, at 0 K and with no thermal expansion. HSE06's was relaxed in r²SCAN with the hybrid's change in the forces and stress added, as found in a supercell of 64 atoms.", "Its harmonic force constants come from moving each atom by ±0.02 Å, in r²SCAN in a supercell of 216 atoms. HSE06's and PBEsol's are those, plus the method's own difference from r²SCAN in 64 atoms. Each supercell has one k-point, away from Γ, and a cutoff of 420 eV. The host's Ga has its d shell in the PAW core. The dipoles' long-range part has VASP's Born charges in PBEsol, and the electronic permittivity in r²SCAN from our DFT code. It's multiplied by 1.01 in HSE06 and 0.88 in PBEsol, as fitted to their distant force constants.", "Its third- and fourth-order constants were fitted to the forces in small, randomly shaken supercells, in r²SCAN and in PBEsol. HSE06 has no fit of its own. It takes r²SCAN's, with the third order multiplied by 1.03, the ratio of the two methods' cubic forces in one shaken supercell.", "The conductivity is the lattice's alone, with three-phonon, four-phonon and natural isotope scattering, and is a mean over directions unless one is named. Relaxation times were summed over a mesh of 29,791 wavevectors, except in the three lowest branches, which our own script summed over 6,000 distinct ones that crowd towards Γ. There the three- and four-phonon rates are interpolated, with the three-phonon ones near Γ calculated on meshes two and four times as fine. For longer waves than were calculated, both are taken to fall as the square of the frequency. What the full solution of the Boltzmann equation adds to the relaxation times' result was taken from a mesh of 9,261 wavevectors, and the tunnelling between branches was added."], "known_error": "This method missed our pass mark against measurements at 300 K. For 11 impurities that give few free carriers, r²SCAN's added thermal resistivity is typically off by a factor of 1.6, either way, where the mark was 1.5. The worst three are off by 2.5 to 3, and the conductivity itself typically by 22%. Of 21 pairs of their samples that differ clearly, 15 are in the right order. A twelfth impurity gave no result. It's much worse for dopants that give free carriers. For five in Si, 3C-SiC and GaN, the measured added resistivity is typically four times r²SCAN's, and can be far more, probably because the carriers' own scattering is left out. So these values aren't those of a crystal with that many free carriers. The change in the force constants is cut off beyond the nearest atoms, in every method alike. Against r²SCAN's own forces for a frozen sound wave, on ten dopants, that put the bonds' part of the scattering off by about 10% in the middle of the acoustic band, and by a typical factor of 1.5 (2.7 at worst) at the lowest frequencies tested, either way. Against published calculations of 12 defects, r²SCAN's added resistivity is within 40% for nine. For three shallow dopants it's about two to four times smaller than theirs, which we haven't explained."}, "results": {"r²SCAN": {"mean_conductivity_at_300_K_without_free_carriers_W_per_m_K": {"pure": 43.2, "1e17 per cm³": 43.1, "1e18 per cm³": 42.9, "1e19 per cm³": 41.2, "1e20 per cm³": 32.3, "1e21 per cm³": 17.0}, "defects_per_cm3_that_lower_it_by": {"a tenth": 2.5e+19, "half": 4.9e+20}, "with_1e20_defects_per_cm3": {"fall_at_300_K_percent": 25, "added_thermal_resistivity_at_300_K_m_K_per_kW": 7.8, "conductivity_at_300_K_with_part_of_the_scattering_W_per_m_K": {"the change of mass alone": 36.6, "the change of the bonds alone": 35.1}, "other_conductivities_W_per_m_K": {"at 200 K": {"pure": 70.5, "with_defects": 47.7}, "at 400 K": {"pure": 30.7, "with_defects": 24.5}, "at 600 K": {"pure": 19.0, "with_defects": 16.3}, "with boundaries that limit free paths to 20 nm, at 300 K": {"pure": 7.19, "with_defects": 5.76}, "with boundaries that limit free paths to 100 nm, at 300 K": {"pure": 16.6, "with_defects": 12.0}, "with boundaries that limit free paths to 1000 nm, at 300 K": {"pure": 31.2, "with_defects": 22.2}}, "below_which_half_of_the_heat_is_carried_by_relaxation_times_at_300_K": {"frequency_THz": {"pure": 1.8}, "free_path_nm": {"pure": 190}}, "mean_scattering_rates_of_phonons_at_300_K_per_ns": {"0.5 THz": {"by_the_defects": 0.013, "by_their_mass_alone": 0.0089, "by_their_bonds_alone": 0.004, "in_the_pure_crystal": 2.2}, "1 THz": {"by_the_defects": 0.22, "by_their_mass_alone": 0.15, "by_their_bonds_alone": 0.092, "in_the_pure_crystal": 4.8}, "1.5 THz": {"by_the_defects": 1.4, "by_their_mass_alone": 0.87, "by_their_bonds_alone": 0.79, "in_the_pure_crystal": 9.0}, "2 THz": {"by_the_defects": 10, "by_their_mass_alone": 4.4, "by_their_bonds_alone": 7.5, "in_the_pure_crystal": 30}, "3 THz": {"by_the_defects": 63, "by_their_mass_alone": 22, "by_their_bonds_alone": 38, "in_the_pure_crystal": 49}, "4 THz": {"by_the_defects": 26, "by_their_mass_alone": 7.8, "by_their_bonds_alone": 2.8, "in_the_pure_crystal": 85}}}, "lowest_resonance": {"frequency_THz": 3.6}, "the_guest's_neighbours": [{"to": "4 Ga", "distance_Å": 2.08, "stretching_constant_eV_per_Å2": 7.8}], "As's_neighbours_in_the_pure_crystal": [{"to": "4 Ga", "distance_Å": 2.46, "stretching_constant_eV_per_Å2": 5.9}], "principal_stiffnesses_against_moving_that_atom_alone_eV_per_Å2": {"B": [13.8, 13.8, 13.8], "As in the pure crystal": [11.4, 11.4, 11.4]}}, "HSE06": {"mean_conductivity_at_300_K_without_free_carriers_W_per_m_K": {"pure": 46.9, "1e17 per cm³": 46.9, "1e18 per cm³": 46.7, "1e19 per cm³": 44.7, "1e20 per cm³": 35.1, "1e21 per cm³": 18.6}, "defects_per_cm3_that_lower_it_by": {"a tenth": 2.5e+19, "half": 5e+20}, "with_1e20_defects_per_cm3": {"fall_at_300_K_percent": 25, "added_thermal_resistivity_at_300_K_m_K_per_kW": 7.2, "conductivity_at_300_K_with_part_of_the_scattering_W_per_m_K": {"the change of mass alone": 39.6, "the change of the bonds alone": 38.1}, "other_conductivities_W_per_m_K": {"at 200 K": {"pure": 76.5, "with_defects": 52.0}, "at 400 K": {"pure": 33.4, "with_defects": 26.6}, "at 600 K": {"pure": 20.8, "with_defects": 17.8}, "with boundaries that limit free paths to 20 nm, at 300 K": {"pure": 7.42, "with_defects": 5.94}, "with boundaries that limit free paths to 100 nm, at 300 K": {"pure": 17.3, "with_defects": 12.5}, "with boundaries that limit free paths to 1000 nm, at 300 K": {"pure": 33.3, "with_defects": 23.6}}, "below_which_half_of_the_heat_is_carried_by_relaxation_times_at_300_K": {"frequency_THz": {"pure": 1.8}, "free_path_nm": {"pure": 220}}, "mean_scattering_rates_of_phonons_at_300_K_per_ns": {"0.5 THz": {"by_the_defects": 0.011, "by_their_mass_alone": 0.0085, "by_their_bonds_alone": 0.0031, "in_the_pure_crystal": 1.9}, "1 THz": {"by_the_defects": 0.19, "by_their_mass_alone": 0.14, "by_their_bonds_alone": 0.074, "in_the_pure_crystal": 4.4}, "1.5 THz": {"by_the_defects": 1.1, "by_their_mass_alone": 0.81, "by_their_bonds_alone": 0.65, "in_the_pure_crystal": 7.9}, "2 THz": {"by_the_defects": 8.2, "by_their_mass_alone": 4.0, "by_their_bonds_alone": 6.5, "in_the_pure_crystal": 27}, "3 THz": {"by_the_defects": 61, "by_their_mass_alone": 23, "by_their_bonds_alone": 38, "in_the_pure_crystal": 50}, "4 THz": {"by_the_defects": 42, "by_their_mass_alone": 8.2, "by_their_bonds_alone": 2.9, "in_the_pure_crystal": 70}}}, "lowest_resonance": {"frequency_THz": 3.6}, "the_guest's_neighbours": [{"to": "4 Ga", "distance_Å": 2.09, "stretching_constant_eV_per_Å2": 7.7}], "As's_neighbours_in_the_pure_crystal": [{"to": "4 Ga", "distance_Å": 2.45, "stretching_constant_eV_per_Å2": 6.1}], "principal_stiffnesses_against_moving_that_atom_alone_eV_per_Å2": {"B": [14.0, 14.0, 14.0], "As in the pure crystal": [11.9, 11.9, 11.9]}}, "PBEsol": {"mean_conductivity_at_300_K_without_free_carriers_W_per_m_K": {"pure": 36.9, "1e17 per cm³": 36.9, "1e18 per cm³": 36.8, "1e19 per cm³": 35.6, "1e20 per cm³": 28.7, "1e21 per cm³": 15.5}, "defects_per_cm3_that_lower_it_by": {"a tenth": 3.2e+19, "half": 5.9e+20}, "with_1e20_defects_per_cm3": {"fall_at_300_K_percent": 22, "added_thermal_resistivity_at_300_K_m_K_per_kW": 7.8, "conductivity_at_300_K_with_part_of_the_scattering_W_per_m_K": {"the change of mass alone": 32.2, "the change of the bonds alone": 31.0}, "other_conductivities_W_per_m_K": {"at 200 K": {"pure": 61.0, "with_defects": 43.0}, "at 400 K": {"pure": 26.2, "with_defects": 21.6}, "at 600 K": {"pure": 16.1, "with_defects": 14.2}, "with boundaries that limit free paths to 20 nm, at 300 K": {"pure": 6.14, "with_defects": 5.04}, "with boundaries that limit free paths to 100 nm, at 300 K": {"pure": 13.6, "with_defects": 10.3}, "with boundaries that limit free paths to 1000 nm, at 300 K": {"pure": 25.8, "with_defects": 19.2}}, "below_which_half_of_the_heat_is_carried_by_relaxation_times_at_300_K": {"frequency_THz": {"pure": 1.6}, "free_path_nm": {"pure": 250}}, "mean_scattering_rates_of_phonons_at_300_K_per_ns": {"0.5 THz": {"by_the_defects": 0.016, "by_their_mass_alone": 0.011, "by_their_bonds_alone": 0.0055, "in_the_pure_crystal": 1.9}, "1 THz": {"by_the_defects": 0.3, "by_their_mass_alone": 0.19, "by_their_bonds_alone": 0.13, "in_the_pure_crystal": 5.0}, "1.5 THz": {"by_the_defects": 2.6, "by_their_mass_alone": 1.2, "by_their_bonds_alone": 1.7, "in_the_pure_crystal": 11}, "2 THz": {"by_the_defects": 17, "by_their_mass_alone": 6.2, "by_their_bonds_alone": 14, "in_the_pure_crystal": 44}, "3 THz": {"by_the_defects": 61, "by_their_mass_alone": 26, "by_their_bonds_alone": 42, "in_the_pure_crystal": 70}, "4 THz": {"by_the_defects": 16, "by_their_mass_alone": 7.8, "by_their_bonds_alone": 3.0, "in_the_pure_crystal": 130}}}, "lowest_resonance": {"frequency_THz": 3.3}, "the_guest's_neighbours": [{"to": "4 Ga", "distance_Å": 2.09, "stretching_constant_eV_per_Å2": 7.6}], "As's_neighbours_in_the_pure_crystal": [{"to": "4 Ga", "distance_Å": 2.46, "stretching_constant_eV_per_Å2": 5.9}], "principal_stiffnesses_against_moving_that_atom_alone_eV_per_Å2": {"B": [13.3, 13.3, 13.3], "As in the pure crystal": [10.9, 10.9, 10.9]}}}, "agreement": "At 300 K, 1e20 of these defects per cm³ lower the mean conductivity by 25% in r²SCAN, 25% in HSE06 and 22% in PBEsol. So the methods agree closely on the added resistivity, whose largest value is 1.09 times the smallest. Beside that of the As that it replaces, the guest's mean stiffness is 20% higher in r²SCAN, 18% higher in HSE06 and 22% higher in PBEsol. In every method the changes of mass and of the bonds scatter about equally. The lowest resonance is at 3.6 THz in r²SCAN, 3.6 THz in HSE06 and 3.3 THz in PBEsol.", "structure": {"host": {"cell_in_Å": {"r²SCAN": {"a": 5.672}, "HSE06": {"a": 5.667}, "PBEsol": {"a": 5.683}}, "sites_in_r²SCAN": [["Ga", "4a", 0.0, 0.0, 0.0], ["As", "4c", 0.25, 0.25, 0.25]], "starting_structure": "a measured one from the Crystallography Open Database"}, "the_guest's_place_in_r²SCAN_as_fractions_of_the_cell": [0.249, 0.249, 0.251], "nearby_atoms_in_r²SCAN_in_Å_from_the_guest_with_x_along_a_and_y_in_the_plane_of_a_and_b": [["B", 0.0, 0.0, 0.0], ["Ga", -1.2, -1.2, -1.21], ["Ga", 1.21, -1.2, 1.2], ["Ga", -1.2, 1.21, 1.2], ["Ga", 1.2, 1.2, -1.2], ["As", -2.78, -2.78, -0.03], ["As", 0.03, -2.78, 2.78], ["As", -2.78, 0.03, 2.78], ["As", 2.79, 2.79, -0.03], ["As", -2.78, -0.02, -2.79], ["As", 0.03, 2.79, -2.79], ["As", 2.79, -0.02, 2.78], ["As", 2.79, -2.78, 0.02], ["As", -0.02, -2.78, -2.79], ["As", 2.79, 0.03, -2.79], ["As", -2.78, 2.79, 0.02], ["As", -0.02, 2.79, 2.78]]}, "notes": {"on all the methods": ["These values are for this defect alone, spread at random, with no clusters or precipitates. The higher concentrations may be far more than the crystal can dissolve.", "A charged defect comes with free carriers or with other defects that balance its charge, and their own scattering is left out, as is any heat that carriers conduct. For a shallow dopant, the free carriers can scatter more than the dopant does.", "The charge's pull on the ions is included only within the supercell. In 16 tests in r²SCAN, carrying it on to 11 Å by Coulomb's law typically raised the added resistivity by about 10% (from −4 to +21%), so it's probably a little low here, unless other charges screen that pull. The rates at the lowest frequencies typically rose by half, and at most nearly threefold, while some others fell. In 56 more tests it moved the lowest resonance by over 10% in about a tenth, and at most by a factor of two.", "Spin–orbit coupling is left out.", "In r²SCAN, the added resistivity at 1e20 per cm³ changes by 0.92% without the finest mesh of wavevectors, by relaxation times.", "The pure crystal's own force constants and scattering rates were calculated once beforehand, in 113 core-hours, which the runs below leave out.", "VASP prints its BRMIX warning once in a charged cell's first, rough run, since that starts from neutral atoms' density. That one is harmless."]}, "run_times": ["r²SCAN relaxation in VASP, 2 runs (64 to 216 atoms): 268 to 532 s each on 32 vCPUs (AMD EPYC, Intel Xeon).", "r²SCAN relaxation in VASP (64 atoms): 98 s on 16 vCPUs (AMD EPYC).", "r²SCAN force constants in VASP (64 atoms): 945 s on 16 vCPUs (AMD EPYC).", "the change in the force constants, and the supercell's stability, 4 runs: 1 to 3 s each on 4 vCPUs (AMD EPYC, Intel Xeon).", "r²SCAN force constants in VASP, 3 runs (216 atoms): 777 to 2,638 s each on 32 vCPUs (AMD EPYC, Intel Xeon).", "the T-matrix, and the Boltzmann equation in phono3py, 3 runs: 282 to 414 s each on 16 vCPUs (AMD EPYC, Intel Xeon).", "the scattering's phase shifts, for any resonances, 3 runs: 81 to 91 s each on 16 vCPUs (AMD EPYC, Intel Xeon).", "HSE06 relaxation in VASP (64 atoms): 376 s on 16 vCPUs (AMD EPYC).", "HSE06 force constants in VASP (64 atoms): 1,690 s on 16 vCPUs (AMD EPYC).", "PBEsol relaxation in VASP (64 atoms): 53 s on 16 vCPUs (AMD EPYC).", "PBEsol force constants in VASP (64 atoms): 246 s on 16 vCPUs (AMD EPYC)."]}